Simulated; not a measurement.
{"formula": "ZrCo", "space_group": "Pm-3m", "property": "Bader charges", "method": {"name": "r²SCAN, with Bader's analysis of the density", "program": "our DFT code", "known_error": "In our tests on over 100 crystals, our DFT code's and VASP's mean charges of an element differed by 0.01 e in the median, and by about 0.3 e at most, in perchlorates, where our DFT code's match a calculation with all the electrons."}, "notes": ["A Bader charge is not an oxidation state: in a salt it's usually smaller, and in an alloy it also counts how the atoms share the space.", "Our own script averages the atoms' charges, and gives any maximum of the density on a bond between two like atoms of a non-metal or metalloid to those atoms.", "Electrons between the atoms, as in an electride, count as an atom's unless the density has a maximum there.", "The remaining notes are on the crystal's structure and ground state.", "r²SCAN can give a metal moments that are too large, or that the real one lacks, and can choose the wrong order."], "caution": "The crystal's structure or ground state is in some doubt; see the notes after the results.", "values": {"mean_charges_e": {"Zr": 1.36, "Co": -1.36}, "mean_basin_volumes_Å3": {"Zr": 14.4, "Co": 18.6}}, "structure": {"cell": {"a": 3.209}, "sites": [["Zr", "1a", 0, 0, 0], ["Co", "1b", 0.5, 0.5, 0.5]], "relaxed_in": "r²SCAN", "starting_structure": "a calculated one from the Alexandria database"}, "ground_state": {"method": "r²SCAN", "program": "our DFT code", "energy_above_hull_meV_per_atom": 0, "magnetic_order": "ferromagnetic", "kind_of_order_is_decided_in_this_method": false}, "notes_on_the_results": {"notes": ["The remaining notes are on the crystal's structure and ground state.", "The crystal's relaxation began in space group Cmcm with 8 atoms in the primitive cell, and ended within 0.03 Å of the higher symmetry of space group Pm-3m.", "The magnetic order is undecided, since an order that lay near or below parallel spins in rougher runs has no final run on this structure."]}, "run_times": {"this_property": ["Our DFT code, r²SCAN single point with Bader charges (16 atoms, 320 k-points, spin-polarised): 8.2 min on 4 vCPUs (Intel Xeon)."]}}